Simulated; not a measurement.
{"formula": "Cs2NaErCl6", "space_group": "Fm-3m", "property": "relaxed structure and formation energy", "method": {"name": "r²SCAN+rVV10", "program": "our DFT code", "known_error": "On compounds with a large volume per atom in our tests, it missed measured formation enthalpies by 0.06 eV per atom and volumes by 1.7% on average. Its competing phases and elements may have used one too. Put on one zero, their energies agreed within 0.13 meV per atom in nine of ten, but about one magnetic run in fifty ended in another state."}, "notes": ["A learned potential took the relaxation's first steps, and DFT finished it. No distortion of lower symmetry was looked for, except any that an order of spins or orbitals brings, so the crystal may be unstable against one.", "The hull is built from a list of measured and predicted phases of these elements, in the same method. Most of those were relaxed by a learned potential and then loosely by DFT, which in a few left the potential's cell as it was.", "Our list of phases has no other structure of this formula, so none was compared.", "Er is calculated as trivalent, with its 4f electrons held in the core, so their moment and levels are left out. Its PAW file is pslibrary's, regenerated with an added f projector that was set by agreement with VASP.", "The gap in r²SCAN+rVV10 is usually too narrow, but the 4f levels that are left out, above all Pr's and Tb's, can really lie inside a wide gap, and make the real one narrower still."], "structure": {"cell": {"a": 10.59}, "sites": [["Cs", "8c", 0.25, 0.25, 0.25], ["Na", "4a", 0, 0, 0], ["Er", "4b", 0.5, 0.5, 0.5], ["Cl", "24e", 0.2555, 0, 0]], "relaxed_in": "r²SCAN+rVV10", "before_relaxation": {"source": "a calculated one from the Materials Project", "space_group": "Fm-3m", "cell": {"a": 10.873}, "sites": [["Cs", "8c", 0.25, 0.25, 0.25], ["Na", "4a", 0, 0, 0], ["Er", "4b", 0.5, 0.5, 0.5], ["Cl", "24e", 0.2589, 0, 0]]}}, "values": {"formation_energy_eV_per_atom": -2.547, "energy_above_hull_meV_per_atom": 0, "band_gap_eV": 5.82, "gap_is_direct": true, "least_direct_gap_eV": 5.82, "density_g_per_cm3": 3.74, "volume_Å3_per_atom": 29.69, "magnetic_order_without_4f_moments": "none", "dimensions_of_bonding": 3, "is_polar": false, "nearest_neighbours_Å": {"Er–Cl": 2.59, "Na–Cl": 2.71, "Cs–Cl": 3.74}, "neighbours": {"Cs": "12 Cl at 3.74 Å [CsCl₁₂ cuboctahedron]", "Na": "6 Cl at 2.71 Å [NaCl₆ octahedron]", "Er": "6 Cl at 2.59 Å [ErCl₆ octahedron]", "Cl": "1 Er at 2.59 Å, 1 Na at 2.71 Å and 4 Cs at 3.74 Å"}, "lowest_mixture_of_other_formulas": [{"formula": "Cs2ErCl5", "space_group": "Pnma", "share_of_atoms": 0.8, "formation_energy_eV_per_atom": -2.609, "structure_is_from": "the Materials Project"}, {"formula": "NaCl", "space_group": "Fm-3m", "share_of_atoms": 0.2, "formation_energy_eV_per_atom": -2.147, "structure_is_from": "the Materials Project"}], "energy_above_that_mixture_meV_per_atom": -31}, "measured": ["Measured: formation enthalpy -2405 kJ/mol (ideal cryolite (elpasolite), cubic, single crystal, 298 K, solution calorimetry with thermochemical cycle)."], "notes_on_the_results": {"notes": ["The formation energy is relative to bcc Cs, bcc Na, hcp Er (with weak ferromagnetic 5d moments in r²SCAN+rVV10; another order or stacking of that metal may lie slightly lower) and Cl₂ molecules.", "The relaxed crystal is itself among the listed phases, one from the Materials Project, and the Materials Project or the COD lists a sample in its space group.", "Formation energies here have false steps from one lanthanide to the next. The energy above the hull mostly cancels these steps. These calculations overstate the lanthanides' contraction. In our r²SCAN tests against measured cells, insulators' volumes were typically 2% too large with Pr or Nd and 1 to 2% too small with Dy to Tm, against 0.5% too large with Y, La or Lu.", "No moments survive from a start with parallel spins.", "The band gap is direct, at Γ."]}, "run_times": {"relaxation_and_ground_state": ["Our DFT code, r²SCAN+rVV10 single point, 2 runs (10 atoms): 6 s (5×5×5 k-mesh) and 10 s (3×3×3 k-mesh, spin-polarised) on 4 vCPUs (AMD EPYC).", "Our DFT code, r²SCAN+rVV10 relaxation (10 atoms, 3×3×3 k-mesh, 5 steps): 9 s on 4 vCPUs (AMD EPYC).", "Our DFT code, r²SCAN+rVV10 single point with band energies, 2 runs (10 atoms, 3×3×3 k-mesh): 6 s (bands at 2 k-points) and 8 s (bands at 20 k-points) on 4 vCPUs (AMD EPYC).", "Together these used 2.6 vCPU-minutes."]}}